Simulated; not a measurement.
{"formula": "V5Cr", "space_group": "Cmmm", "property": "magnetocrystalline anisotropy and orbital moments", "method": {"name": "r²SCAN with spin–orbit coupling, in the projected form, by second variation, summed by tetrahedra", "program": "dft", "known_error": "On 20 ferromagnetic metals in our tests, given their measured structures and orders, it had the measured easy direction for 16 and the anisotropy constant within a factor of two for 10, but another order can reverse its sign. r²SCAN has no unique form for spins that can tilt. On 60 random magnets with small cells, in the DFT code but with smearing, older PAW data and coarser k-meshes, the spin–orbit part in its multicollinear form, which we trust less, differed from the projected form's by a median of 21%, and had the other sign for 6. In the projected form, second variation came within 10% of self-consistent runs for 56 of the 58 of those that had both."}, "notes": ["The anisotropy field is 2K/M, the magnetic hardness is √(K/μ₀M²), and the bound on the energy product is for a coercivity as large as that field.", "The anisotropy is for 0 K, and includes the dipolar energy. We haven't tested the orbital moments against measurements.", "The remaining notes are on the crystal's structure and ground state.", "r²SCAN can give a metal moments that are too large, or that the real one lacks, and can choose the wrong order."], "values": {"anisotropy_constant_MJ_per_m3": 0.05, "anisotropy_energy_meV_per_magnetic_atom": 0.012, "easy_axis": "c", "hard_axis": "a", "direction_is_clear_of_the_k_point_error": true, "anisotropy_field_T": 0.62, "magnetic_hardness_parameter": 1.23, "bound_on_the_energy_product_kJ_per_m3": 8, "spin_magnetisation_T": 0.2, "orbital_moments_μB": {"spins along c": {"V1": -0.014, "V2": -0.006, "V3": -0.008, "Cr": -0.007}, "spins along b": {"V1": -0.014, "V2": -0.007, "V3": -0.008, "Cr": -0.005}}}, "structure": {"cell": {"a": 4.146, "b": 12.751, "c": 2.958}, "sites": [["V", "2a", 0, 0, 0], ["V", "4i", 0, 0.3379, 0], ["V", "4j", 0, 0.1696, 0.5], ["Cr", "2c", 0.5, 0, 0.5]], "relaxed_in": "r²SCAN", "starting_structure": "a calculated one from the Alexandria database"}, "ground_state": {"method": "r²SCAN", "program": "dft", "energy_above_hull_meV_per_atom": null, "magnetic_order": "ferrimagnetic"}, "notes_on_the_results": {"notes": ["In the calculated order, spins are opposed in all of the Cr–V1 pairs at 2.55 Å and in none of the Cr–Cr pairs at 2.96 Å. An element's sites are numbered as they come in the structure. The real crystal's pattern can be another.", "Spin–orbit coupling is added to the collinear state by second variation. In r²SCAN the spin moments within atomic spheres are V1 0.83, V2 0.34, V3 0.33, Cr −1.18 μB. The magnetic atoms are taken to be those of V1 and Cr.", "The easiest direction is c. Spins along b cost 0.0123 meV per magnetic atom more, and along a, the hardest, 0.0164. The barrier between the first two is K = 0.050 MJ/m³, to within about 0.003 from the k-points and how they are summed.", "In meV per magnetic atom, the energy along b less that along c is made of +0.0100 from spin–orbit coupling in second variation with smearing, −0.0003 from removing the smearing and +0.0026 from the dipolar fields between the atoms (without a sample's shape). Half the change in each element's spin–orbit energy is V +0.0046, Cr +0.0054. That splits what two elements cause together equally between them, and would add up to the first part if second order were exact.", "Orbital moments are means over a site's atoms, projected on orthogonalised (Löwdin) atomic orbitals, in second variation, and positive where parallel to the atom's spin.", "The dipolar part is summed over the spin density of the run without spin–orbit coupling. It leaves out each atom's field on itself, taking an atom to be all the points that lie nearest to it. With touching spheres as the atoms, it would be +0.0025 meV per magnetic atom, in place of +0.0026.", "In its projected form, r²SCAN sees the spin density only along the direction that is being tested, so a tilt of the spins away from that direction has no exchange field.", "The finest k-mesh has 3,888 points. The directions' energies are summed on it by tetrahedra, which have no smearing but converge more slowly with the k-mesh. The density, the spin and orbital moments and the elements' shares have a Gaussian smearing of 0.1 eV. The PAW data and the cutoff, of 528 eV, are the defaults of the DFT code.", "The remaining notes are on the crystal's structure and ground state.", "The energy above the hull isn't given."]}, "run_times": {"this_property": ["r²SCAN single point (6 atoms, 486 k-points, spin-polarised): 21 s on 4 vCPUs (Intel Xeon).", "NumPy and SciPy, dipolar sum over the spin density: 3 s on 4 vCPUs (Intel Xeon).", "r²SCAN single point with force-theorem magnetic anisotropy, continued from the converged state (6 atoms, 486 k-points, 3,888-point k-mesh for the non-self-consistent bands, spin-polarised): 2.5 min on 4 vCPUs (Intel Xeon).", "Together these used 12 vCPU-minutes."]}}